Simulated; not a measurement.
{"formula": "Ti17O24N6", "space_group": "C2", "property": "relaxed structure and formation energy", "method": {"name": "r²SCAN+U (U = 1.4 eV on Ti)", "program": "dft", "known_error": "On oxides and halides with a U in our tests, it missed measured formation enthalpies by 0.03 eV per atom and volumes by 1% on average. Its competing phases and elements may have used any of our builds. Put on one zero, their energies agreed within 0.13 meV per atom in nine of ten, but about one magnetic run in fifty ended in another state."}, "notes": ["A learned potential took the relaxation's first steps, and DFT finished it. No distortion of lower symmetry was looked for, except any that an order of spins or orbitals brings, so the crystal may be unstable against one.", "The hull is built from a list of measured and predicted phases of these elements, in the same method. Most of those were relaxed by a learned potential and then loosely by DFT, which in a few left the potential's cell as it was.", "The energies of the metals with a U, and of O₂, F₂ and Cl₂, each have a shift that is fitted to measured formation enthalpies.", "A label such as Ti1 counts that element's sites, in the structure's order.", "The formation energy is relative to Ti's fitted energy, O₂'s fitted energy and N₂ molecules.", "Our list of phases has no other structure of this formula, so none was compared.", "The relaxed crystal is itself among the listed phases, one from the Materials Project.", "In our tests on six oxides and oxyhalides of Ti or V with one d electron, the gap in r²SCAN with a U was 0.1 to 0.7 eV too narrow in three, but about 0.8 too wide in the three whose measured gaps are only 0.1 to 0.2 eV.", "r²SCAN+U can choose the wrong magnetic order, or give one to a crystal that really has none.", "A U can give moments to a compound with one d electron that really has none, as it does the metal SrVO₃, and VO₂, whose ions really pair."], "values": {"formation_energy_eV_per_atom": -2.865, "energy_above_hull_meV_per_atom": 29, "band_gap_eV": 0.58, "density_g_per_cm3": 3.89, "volume_Å3_per_atom": 11.63, "magnetic_order": "antiferromagnetic", "kind_of_order_is_decided_in_this_method": true, "net_moment_μB_per_formula_unit": 0.0, "dimensions_of_bonding": 3, "is_polar": true, "nearest_neighbours_Å": {"Ti–O": 1.75, "Ti–N": 1.9}, "neighbours": {"Ti1 and Ti6": "4 O (2 at 1.92 to 1.93 and 2 at 2.17 to 2.20 Å) and 2 N at 1.93 to 2.00 Å", "Ti2, Ti3, Ti5, Ti8 and Ti9": "5 O at 1.75 to 2.25 Å and 1 N at 1.90 to 2.05 Å [TiO₅N octahedron, uneven bonds, angles 74 to 108°]", "Ti4": "5 O at 1.90 to 2.09 Å and 1 N at 2.09 Å [TiO₅N octahedron, uneven bonds, angles 78 to 105°]", "Ti7": "4 O (2 at 1.95, 1 at 2.16 and 1 at 2.18 Å) and 2 N at 2.07 and 2.08 Å", "O1": "3 Ti (1 at 1.87, 1 at 1.92 and 1 at 2.15 Å, the nearest two 150° apart)", "O2": "2 Ti at 1.75 and 1.90 Å (104° apart)", "O3, O5, O6, O11 and O12": "4 Ti at 1.93 to 2.25 Å", "O4, O7, O8, O9 and O10": "3 Ti at 1.84 to 2.12 Å", "N1, N2 and N3": "4 Ti at 1.94 to 2.09 Å", "N4": "3 Ti (2 at 1.90 and 1 at 1.93 Å)"}, "shortest_distances_of_other_pairs_Å": {"Ti–Ti": 2.89}, "lowest_mixture_of_other_formulas": [{"formula": "TiO2", "space_group": "I4_1/amd", "share_of_atoms": 0.766, "formation_energy_eV_per_atom": -3.301, "structure_is_from": "the Materials Project"}, {"formula": "Ti8N9", "space_group": "P-1", "share_of_atoms": 0.226, "formation_energy_eV_per_atom": -1.614, "structure_is_from": "our own calculations"}, {"formula": "N2", "share_of_atoms": 0.008}], "energy_above_that_mixture_meV_per_atom": 29}, "structure": {"cell": {"a": 11.384, "b": 9.628, "c": 10.673, "beta": 110.83}, "sites": [["Ti", "2a", 0, 0, 0], ["Ti", "4c", 0.0588, 0.3331, 0.1768], ["Ti", "4c", 0.061, 0.5606, 0.6829], ["Ti", "4c", 0.1023, 0.8312, 0.8084], ["Ti", "4c", 0.1055, 0.0512, 0.3275], ["Ti", "4c", 0.1635, 0.3877, 0.4999], ["Ti", "4c", 0.1694, 0.4958, 0.0019], ["Ti", "4c", 0.2201, 0.052, 0.6736], ["Ti", "4c", 0.2251, 0.8314, 0.1761], ["O", "4c", 0.0511, 0.1448, 0.1317], ["O", "4c", 0.0434, 0.7372, 0.6406], ["O", "4c", 0.0634, 0.8836, 0.1901], ["O", "4c", 0.0666, 0.0167, 0.6994], ["O", "4c", 0.1013, 0.5003, 0.3104], ["O", "4c", 0.1077, 0.3745, 0.8194], ["O", "4c", 0.12, 0.2407, 0.3678], ["O", "4c", 0.1249, 0.6449, 0.8698], ["O", "4c", 0.2044, 0.6454, 0.134], ["O", "4c", 0.2098, 0.2411, 0.6315], ["O", "4c", 0.2269, 0.5018, 0.6877], ["O", "4c", 0.2311, 0.3799, 0.1895], ["N", "2a", 0, 0.4168, 0], ["N", "2b", 0, 0.4633, 0.5], ["N", "4c", 0.1601, 0.9207, 0.9992], ["N", "4c", 0.1834, 0.9732, 0.5005]], "relaxed_in": "r²SCAN+U (U = 1.4 eV on Ti)", "before_relaxation": {"source": "a calculated one from the Materials Project", "space_group": "C2", "cell": {"a": 11.47, "b": 9.672, "c": 10.737, "beta": 110.85}, "sites": [["Ti", "2a", 0, 0, 0], ["Ti", "4c", 0.0593, 0.3352, 0.1777], ["Ti", "4c", 0.061, 0.5613, 0.6824], ["Ti", "4c", 0.1025, 0.8354, 0.8071], ["Ti", "4c", 0.1054, 0.0537, 0.3269], ["Ti", "4c", 0.1644, 0.3927, 0.5003], ["Ti", "4c", 0.1682, 0.4985, 0.001], ["Ti", "4c", 0.2204, 0.0543, 0.6726], ["Ti", "4c", 0.2255, 0.8349, 0.1754], ["O", "4c", 0.0472, 0.1486, 0.1296], ["O", "4c", 0.0465, 0.7396, 0.6407], ["O", "4c", 0.0625, 0.8849, 0.1872], ["O", "4c", 0.0667, 0.0191, 0.7004], ["O", "4c", 0.1028, 0.5044, 0.3124], ["O", "4c", 0.1067, 0.3795, 0.8188], ["O", "4c", 0.1217, 0.2437, 0.368], ["O", "4c", 0.1245, 0.6462, 0.8721], ["O", "4c", 0.2069, 0.6479, 0.1304], ["O", "4c", 0.21, 0.2435, 0.6312], ["O", "4c", 0.2278, 0.5044, 0.6877], ["O", "4c", 0.2298, 0.3838, 0.1878], ["N", "2a", 0, 0.4269, 0], ["N", "2b", 0, 0.4662, 0.5], ["N", "4c", 0.1648, 0.9262, 0.9991], ["N", "4c", 0.1796, 0.9756, 0.4998]]}}, "notes_on_the_results": {"notes": ["Through its 4 to 5 O and 1 to 2 N, each Ti shares edges with 5 to 6 Ti, and corners with 3 to 4 Ti (Ti–O/N–Ti 126 to 156°).", "The TiO₂ in the mixture lies 8 meV per atom below its usual form, which is in space group P4_2/mnm (COD 9001681).", "Occupations of the d shells' natural orbitals, out of 1 for each spin, with U = 1.4 eV on Ti: Ti1, 0.31, 0.25, 0.23, 0.19, 0.15 in both spins; Ti2, 0.32, 0.27, 0.20, 0.17, 0.16 in both spins; Ti3, 0.31, 0.28, 0.21, 0.19, 0.14 in both spins; Ti4, majority 0.31, 0.27, 0.20, 0.19, 0.16 and minority 0.31, 0.27, 0.17, 0.16, 0.15. Other sites are left out.", "Whether the band gap is direct is left open, since the calculated cell, of 94 atoms, is nearly 6 copies of a smaller one, whose bands it folds together."]}, "run_times": {"relaxation_and_ground_state": ["The learned potential PET-MAD, first guess at the structure, which DFT may not use (47 atoms): 12 s on 4 vCPUs (Intel Xeon).", "r²SCAN+U single point, 17 runs: from 20 s (47 atoms, 45 k-points, light settings) to 5.0 min (94 atoms, 36 k-points, spin-polarised) on 16 vCPUs (AMD EPYC), summing to 32 min.", "r²SCAN+U search for the lowest filling of the orbitals (47 atoms, 9 k-points, spin-polarised, light settings): 23 s on 16 vCPUs (AMD EPYC).", "r²SCAN+U relaxation, 4 runs: from 59 s (47 atoms, 45 k-points, 7 steps) to 7.2 min (47 atoms, 75 k-points, spin-polarised, 15 steps) on 16 vCPUs (AMD EPYC), summing to 15 min.", "r²SCAN+U single point (94 atoms, 24 k-points, spin-polarised, light settings): 6.7 min on 16 vCPUs (AMD EPYC).", "r²SCAN+U single point with band energies, 2 runs (94 atoms, 36 k-points, spin-polarised): 9.6 min (bands at 62 k-points) and 11 min (bands at 83 k-points) on 16 vCPUs (AMD EPYC).", "Together these used 20 vCPU-hours."]}}